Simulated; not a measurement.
{"material": "Pm-3n V₃Ge(100) on Fm-3m Ni(100)", "family": "joints between two conductors", "design": {"substrate": "Ni", "film": "V3Ge", "fit": 1}, "method": "One abrupt interface between two stoichiometric slabs in vacuum, at 0 K, with the film strained to the substrate. Indices are on the axes of each space group's standard setting. Each crystal was relaxed beforehand in r²SCAN+rVV10 in VASP. The learned potential PET-MAD ranked its faces and endings, and with D3 chose the arrangement, and but for magnetic metals and some other magnets set the film's thinning and inner displacements and each slab's far face, which DFT holds as they are. r²SCAN+rVV10 in our DFT code (PAW, 480 eV, dipole correction) relaxed up to 6 Å on each side of the interface, and the same atoms of each slab alone, for up to three pairs of endings. The values are those of the pair with the highest work of separation less the cost of its two cuts, which is the potential's less what the bare slabs gain in DFT.", "check_against_measurements": {"summary": "The works were compared with published values for 30 pairs. The 6 pairs of solid elements, whose values rest on estimated surface energies, were 0.27 J/m² off (root mean square), but the 24 of a metal on a carbide, nitride or boride, mostly measured as liquid drops and then raised by 28% (the median by which the solid metals' calculated surface energies exceed their liquids' measured surface tensions), were 1.3 J/m² too high on average, and their differences hardly beat predicting none (1.15 against 1.26 J/m²). The work functions of 41 faces, nearly all of elements, were 0.31 eV off, and 0.11 eV too low on average. Works between other compounds, and the distance, are unchecked. About a fifth of the library was added after this comparison: most of its magnets, ordered alloys and semimetals, every crystal of over 24 atoms, and those with Pr, Nd or a noble gas.", "properties": {"work of separation": {"bar": "missed, with an error in a change of 1.18 J/m², against a bar of 0.45 and 1.44 for predicting no change", "least_change_taken_as_resolved": "1.45 J/m²"}, "contact potential": {"bar": "missed, with an error in a change of 0.41 eV, against a bar of 0.30 and 0.82 for predicting no change", "least_change_taken_as_resolved": "0.45 eV"}}}, "warnings": ["V₃Ge is taken to have no magnetic order, and so has no spin here, whether or not r²SCAN would give it a moment.", "Nothing tests how far the two crystals would react in time, or whether this interface could be grown. Other faces, endings or oxygen contents can give very different values."], "substrate": {"formula": "Ni", "space_group": "Fm-3m", "lattice_lengths_A": [3.469, 3.469, 3.469], "face": "(100)", "cells_in_the_ending": 1, "outer_planes_before_relaxing": "Ni, Ni at 1.7 Å", "bare_work_function_eV": 5.05}, "film": {"formula": "V3Ge", "space_group": "Pm-3n", "lattice_lengths_A": [4.73, 4.73, 4.73], "face": "(100)", "cells_in_the_ending": 1, "outer_planes_before_relaxing": "V₂Ge, V at 1.2 Å, V₂Ge at 2.4 Å", "on_the_relaxed_bare_face": "each element's outermost atom lies at a depth of 0.0 Å for Ge and 0.2 Å for V", "note": "The lattice lengths are the unstrained crystal's, and the bare levels the strained film's.", "bare_work_function_eV": 4.42}, "fit": "1 cell of V₃Ge(100) on 4 of Ni(100), with [001] along [011], in 24.1 Å² and 48 atoms; the film is strained by +3.7% and +3.7% in the plane and −2.7% along its normal", "values": {"work_of_separation_J_per_m2": 5.21, "shortest_distance_across_A": 2.32, "contact_potential_eV": -0.63}, "standard_errors": {}, "definitions": {"work_of_separation_J_per_m2": "The energy to part the interface into two relaxed slabs, with the film still strained.", "shortest_distance_across_A": "The shortest distance between an atom of the substrate and one of the film.", "contact_potential_eV": "The film's work function less the substrate's, on the bare faces that join."}, "search": ["the learned potential PET-MAD, with D3's dispersion, relaxed 32 placings of 2 pairs of endings, and has a work of separation of 5.75 J/m² for this one", "V₃Ge ends, before relaxing and in one cell of its face, in V₂Ge, V at 1.2 Å, V₂Ge at 2.4 Å", "in the search, ferromagnetic Ni kept its bulk's structure throughout"], "other_endings": ["in the same DFT with V₃Ge ending in V, V₂Ge at 1.2 Å, V at 2.4 Å, which ranks 0.63 J/m² behind: contact potential −1.21 eV and work of separation 4.72 J/m², with a bare work function of 3.84 eV for V₃Ge and V–Ni nearest across (its joined cell's furthest atom, of V, moved 0.27 Å)"], "bonding": "shortest distance across 2.32 Å (Ge–Ni, the film's atom first); contacts within 1.17 times their covalent radii and 0.7 Å of both atoms' shortest: Ge–Ni 8.3 per nm² at 2.32 Å, V–Ni 41.5 per nm² at 2.48–2.88 Å", "structure": {"cell_A": [[4.906, 0.0, 0.0], [0.0, 4.906, 0.0], [0.0, 0.0, 35.84]], "symbols": "Ni Ni Ni Ni Ni Ni Ni Ni Ni Ni Ni Ni Ni Ni Ni Ni Ni Ni Ni Ni Ni Ni Ni Ni Ni Ni Ni Ni V V V Ge V V V Ge V V V Ge V V V Ge V V V Ge", "substrate_atoms": 28, "positions_from_the_learned_potential_A": [[0.0, 0.0, 6.78], [1.23, 1.23, 8.51], [0.0, 0.0, 10.25], [1.23, 1.23, 11.98], [0.0, 0.0, 13.71], [1.23, 1.23, 15.45], [0.0, 0.0, 17.18], [0.0, 2.45, 6.78], [1.23, 3.68, 8.51], [0.0, 2.45, 10.25], [1.23, 3.68, 11.98], [0.0, 2.45, 13.71], [1.23, 3.68, 15.45], [0.0, 2.45, 17.18], [2.45, 0.0, 6.78], [3.68, 1.23, 8.51], [2.45, 0.0, 10.25], [3.68, 1.23, 11.98], [2.45, 0.0, 13.71], [3.68, 1.23, 15.45], [2.45, 0.0, 17.18], [2.45, 2.45, 6.78], [3.68, 3.68, 8.51], [2.45, 2.45, 10.25], [3.68, 3.68, 11.98], [2.45, 2.45, 13.71], [3.68, 3.68, 15.45], [2.45, 2.45, 17.18], [0.0, 1.22, 29.06], [3.68, 3.68, 27.97], [1.24, 3.68, 27.97], [2.46, 1.22, 28.23], [0.01, 1.23, 27.05], [2.46, 4.86, 25.82], [2.46, 2.49, 25.82], [0.0, 3.67, 25.73], [0.01, 1.22, 24.65], [3.65, 3.67, 23.5], [1.26, 3.67, 23.49], [2.46, 1.22, 23.53], [0.0, 1.22, 22.33], [2.45, 4.86, 21.26], [2.46, 2.49, 21.26], [0.0, 3.68, 21.22], [0.01, 1.22, 19.89], [3.68, 3.68, 18.96], [1.23, 3.68, 18.96], [2.46, 1.23, 19.1]], "relaxed_positions_A": [[0.0, 0.0, 6.78], [1.23, 1.23, 8.51], [0.0, 0.0, 10.25], [1.23, 1.23, 11.98], [-0.0, -0.0, 13.7], [1.21, 1.23, 15.41], [-0.0, 0.04, 17.26], [0.0, 2.45, 6.78], [1.23, 3.68, 8.51], [0.0, 2.45, 10.25], [1.23, 3.68, 11.98], [-0.0, 2.46, 13.7], [1.2, 3.68, 15.44], [-0.0, 2.41, 17.26], [2.45, 0.0, 6.78], [3.68, 1.23, 8.51], [2.45, 0.0, 10.25], [3.68, 1.23, 11.98], [2.45, -0.0, 13.72], [3.7, 1.23, 15.41], [2.45, -0.01, 17.1], [2.45, 2.45, 6.78], [3.68, 3.68, 8.51], [2.45, 2.45, 10.25], [3.68, 3.68, 11.98], [2.45, 2.46, 13.72], [3.7, 3.68, 15.44], [2.45, 2.46, 17.1], [0.0, 1.23, 29.1], [3.68, 3.68, 28.01], [1.24, 3.68, 28.01], [2.46, 1.23, 28.27], [0.01, 1.23, 27.09], [2.45, 4.86, 25.87], [2.45, 2.5, 25.86], [0.0, 3.68, 25.77], [0.0, 1.22, 24.69], [3.66, 3.68, 23.53], [1.26, 3.68, 23.53], [2.46, 1.22, 23.54], [0.0, 1.23, 22.35], [2.46, 4.86, 21.24], [2.46, 2.5, 21.24], [0.0, 3.68, 21.26], [0.0, 1.23, 19.89], [3.67, 3.68, 19.0], [1.24, 3.68, 19.0], [2.46, 1.23, 19.06]], "largest_force_eV_per_A": 0.042}, "run_times": ["structure search with the learned potential PET-MAD and D3 (48 atoms): 130 s on 16 vCPUs (Intel Xeon).", "r²SCAN+rVV10 relaxation of a slab in our DFT code, 5 runs (20 to 48 atoms): 48 to 711 s each on 16 vCPUs (AMD EPYC, Intel Xeon).", "r²SCAN+rVV10 single point of a slab in our DFT code, 5 runs (20 to 48 atoms): 24 to 929 s each on 16 vCPUs (AMD EPYC, Intel Xeon)."]}